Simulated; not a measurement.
{"formula": "Ta(NH3)3F5", "space_group": "P2_1/c", "property": "spin–orbit splittings at the band edges", "method": {"name": "r²SCAN with spin–orbit coupling", "program": "dft", "known_error": "In our tests on 11 semiconductors with no atom heavier than tellurium, r²SCAN's split-off energies were typically 5% under the measured ones (in Carrier and Wei, arXiv:cond-mat/0403409), while its gaps are usually too narrow, and its spin splittings have had only one test against measurement (Sakano et al., arXiv:1205.3005)."}, "notes": ["The bands, and so the gap, were made self-consistent with spin–orbit coupling, with no atom moved.", "The crystal has an inversion, which with time reversal keeps every level twofold, so no band's spins are split.", "Coordinates of k are in the reciprocal axes of the conventional cell.", "The remaining notes are on the crystal's structure and ground state.", "In a crystal of molecules, the gap in r²SCAN+rVV10 was typically 35 to 45% narrower than by G₀W₀ in our tests."], "structure": {"cell": {"a": 5.058, "b": 11.504, "c": 10.073, "beta": 94.99}, "sites": [["Ta", "4e", 0.0386, 0.137, 0.2275], ["N", "4e", 0.1681, 0.6515, 0.4826], ["N", "4e", 0.2128, 0.2021, 0.639], ["N", "4e", 0.2984, 0.0026, 0.3444], ["H", "4e", 0.0598, 0.609, 0.5483], ["H", "4e", 0.1629, 0.1294, 0.6889], ["H", "4e", 0.18, 0.1907, 0.5388], ["H", "4e", 0.2045, 0.7327, 0.52], ["H", "4e", 0.2369, 0.5152, 0.9359], ["H", "4e", 0.2987, 0.5735, 0.7931], ["H", "4e", 0.3463, 0.6102, 0.4827], ["H", "4e", 0.4115, 0.2142, 0.6603], ["H", "4e", 0.4881, 0.0337, 0.3554], ["F", "4e", 0.1356, 0.0113, 0.8202], ["F", "4e", 0.1501, 0.5972, 0.108], ["F", "4e", 0.2403, 0.7547, 0.2636], ["F", "4e", 0.2547, 0.2219, 0.3644], ["F", "4e", 0.3132, 0.0848, 0.1182]], "relaxed_in": "r²SCAN+rVV10", "starting_structure": "a calculated one from the Materials Project"}, "values": {"r²SCAN_gap_without_the_coupling_eV": 5.4, "r²SCAN_gap_with_the_coupling_eV": 5.38, "valence_top_at": "near k = (0, 0.02, 0)", "conduction_bottom_at": "zone-boundary point k = (0.5, 0, 0)", "valence_spin_splitting_meV": 0, "valence_spin_splitting_coefficient_α_eV_Å": 0, "conduction_spin_splitting_meV": 0, "conduction_spin_splitting_coefficient_α_eV_Å": 0}, "ground_state": {"method": "r²SCAN+rVV10", "program": "dft", "energy_above_hull_meV_per_atom": 0, "magnetic_order": "none"}, "notes_on_the_results": {"notes": ["Without the coupling, neither edge is a threefold level that lies clear of the other bands, so no split-off energy is given."]}, "run_times": {"this_property": ["r²SCAN single point, 2 runs (72 atoms): 8 s (20 k-points) and 25 s (72 k-points) on 16 vCPUs.", "r²SCAN single point with band energies, 2 runs (72 atoms, 20 k-points): 18 s (bands at 21 k-points) and 30 s (bands at 56 k-points) on 16 vCPUs (AMD EPYC).", "r²SCAN+SOC single point with band energies (72 atoms, 20 k-points, with a search for the band edges): 50 min on 16 vCPUs (Intel Xeon).", "Together these used 14 vCPU-hours."]}}